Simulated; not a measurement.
{"formula": "LiAlGe", "space_group": "F-43m", "property": "relaxed structure and formation energy", "method": {"name": "r²SCAN", "program": "dft", "known_error": "On alloys and other crystals with few anions or none in our tests, it missed measured formation enthalpies by 0.05 eV per atom and volumes by 1.5% on average. Its competing phases and elements may have used one too. Put on one zero, their energies agreed within 0.13 meV per atom in nine of ten, but about one magnetic run in fifty ended in another state."}, "notes": ["A learned potential took the relaxation's first steps, and DFT finished it. No distortion of lower symmetry was looked for, except any that an order of spins or orbitals brings, so the crystal may be unstable against one.", "The hull is built from a list of measured and predicted phases of these elements, in the same method. Most of those were relaxed by a learned potential and then loosely by DFT, which in a few left the potential's cell as it was.", "The formation energy is relative to bcc Li, fcc Al and diamond Ge."], "caution": "Some of these results are doubtful; see the notes after them.", "structure": {"cell": {"a": 5.968}, "sites": [["Li", "4a", 0, 0, 0], ["Al", "4b", 0.5, 0.5, 0.5], ["Ge", "4c", 0.25, 0.25, 0.25]], "relaxed_in": "r²SCAN", "before_relaxation": {"source": "a measured one from the Crystallography Open Database", "space_group": "F-43m", "cell": {"a": 5.978}, "sites": [["Li", "4a", 0, 0, 0], ["Al", "4b", 0.5, 0.5, 0.5], ["Ge", "4c", 0.25, 0.25, 0.25]]}}, "values": {"formation_energy_eV_per_atom": -0.359, "energy_above_hull_meV_per_atom": 0, "cohesive_energy_eV_per_atom": 3.37, "band_gap_eV": 0.3, "gap_is_direct": false, "least_direct_gap_eV": 1.95, "density_g_per_cm3": 3.33, "volume_Å3_per_atom": 17.72, "magnetic_order": "none", "dimensions_of_bonding": 3, "is_polar": false, "nearest_neighbours_Å": {"Al–Ge": 2.58, "Li–Ge": 2.58}, "neighbours": {"Li": "4 Ge at 2.58 Å and 6 Al at 2.98 Å", "Al": "4 Ge at 2.58 Å and 6 Li at 2.98 Å", "Ge": "4 Li at 2.58 Å and 4 Al at 2.58 Å"}, "lowest_mixture_of_other_formulas": [{"formula": "Li5AlGe2", "space_group": "Pmmn", "share_of_atoms": 0.533, "formation_energy_eV_per_atom": -0.385, "structure_is_from": "our own calculations"}, {"formula": "Al", "share_of_atoms": 0.267}, {"formula": "Ge", "share_of_atoms": 0.2}], "energy_above_that_mixture_meV_per_atom": -153}, "measured": ["Measured at an unlisted temperature: a = 5.978 Å (Tillard et al., Acta Crystallographica C, 2005; COD 2014790). The relaxed volume is 0.5% smaller.", "Measured: volume 17.81 Å³/atom (293 K, diffraction)."], "notes_on_the_results": {"notes": ["With a gap as narrow as this crystal's, r²SCAN can put the wrong valley lowest, as it does in Ge.", "Learned potentials relaxed some other structures of this formula and put them higher, and DFT didn't calculate them, so one may still be lower. The nearest are in space groups P6_3mc and P4/nmm, and are estimated to lie about 50 and 80 meV per atom higher.", "The relaxed crystal is itself among the listed phases, one from the Materials Project, and the Materials Project or the COD lists a sample in its space group.", "No moments survive from a start with parallel spins.", "The band gap is indirect, from Γ to X. The least direct gap lies at Γ.", "In r²SCAN, a gap as narrow as this crystal's is often half the real one, or less."]}, "run_times": {"relaxation_and_ground_state": ["r²SCAN single point, 2 runs (3 atoms): 5 s (9×9×9 k-mesh) and 6 s (6×6×6 k-mesh, spin-polarised) on 4 vCPUs (AMD EPYC).", "r²SCAN relaxation (3 atoms, 7×7×7 k-mesh, 4 steps): 5 s on 4 vCPUs (AMD EPYC).", "r²SCAN single point with band energies, 4 runs (3 atoms, 432 k-points): from 3 s (bands at 18 k-points) to 5 s (bands at 97 k-points) on 4 vCPUs (AMD EPYC), summing to 15 s.", "Together these used 2.1 vCPU-minutes."]}}